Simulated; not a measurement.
{"film": "amorphous Ga₂O₃", "defect": "one H in an oxygen vacancy", "method": "Plane-wave PAW DFT in VASP 6.6.1, with the potentials In_d, Ga_d_GW, Zn, O and H, at 450 eV, in a periodic amorphous cell of about 72 metal atoms, made self-consistent at the one k-point (¼, ¼, ¼). Each run begins with a rough one in PBEsol, which in a charged cell gives a BRMIX warning, as it starts from neutral atoms. Every run is a single point at a structure that r²SCAN relaxed in our DFT code, in a cell that a learned potential had quenched. A defect's structure is a minimum from a search about one site. It needn't be the lowest there, nor its charge the stable one. The cell has one defect for about 100 O, and a uniform background cancels any charge. Its O are matched to the perfect film's by the least movement, which also names any vacant site, and a distance from the defect is from the nearest of that site and its H. r²SCAN and LAK are meta-GGAs, and HSE06 is a screened hybrid. A quadrupole coupling, as NMR sees it, is C_Q = eQV_zz/h, where V_zz is the largest principal value in size of the electric field gradient at the nucleus, with the atoms at rest and no spin. η is that tensor's asymmetry, from 0 to 1, and near 1 the sign of C_Q means little. Q is 2.85783 for ²H, −25.58 for ¹⁷O, 772 for ¹¹⁵In, 107 for ⁷¹Ga and 122 for ⁶⁷Zn, in mb (Pyykkö, Mol. Phys. 116, 1328, 2018), the last good to 8%. The cores are frozen, so their polarisation is left out. The atoms described are any H, any hydroxyl's O, the nearest metal to any H on metal and, where electrons are trapped, the nearby metal or pair of metals whose spheres gain most s electrons in r²SCAN. Beside an H, those must also match the metals that hold the electrons in our DFT code. If that leaves no O or no metal, the most changed one is added, which is that within 4 Å whose 1s level the defect moves most, up or down. In, Ga and Zn count as bonded to O within 2.65, 2.35 and 2.5 Å, and to H within 2.45, 2.2 and 2.25, and H to O within 1.3.", "film's_making": "The film is modelled by 8 cubic, periodic and stoichiometric cells of 180 atoms, with no surface and no hydrogen of their own. A learned potential cooled each from a melt, at 10 K/ps from 1,900 to 700 K, at no pressure. r²SCAN relaxed the cells to zero pressure, though a cube keeps a shear stress of about 1 GPa, and aged them: it put a vacancy (neutral, and +2) or a proton at each O, or a hydride beside each metal atom, relaxed, undid that and relaxed again, and kept any form that was over 0.04 eV lower with no O–O or metal–metal bond. A wider search can still find lower ones. A sputtered or ALD film isn't made so, and its structure may differ.", "known_errors": "Against PySCF's r²SCAN with all electrons in 11 small molecules, the gradients at In, Ga and Zn were on average 10 to 12% too small with the usual potentials, and 2 to 4% with semicore ones, which free the next s and p shells. With either they were about 4% too small at O, and 3% too large at H. In four cells of amorphous InGaZnO₄, semicore potentials raised In's by 10%, Ga's by 9% and Zn's by 4%. No value here is corrected for that. In five defects' cells with the usual potentials, a cutoff of 600 eV or four k-points moved an element's in r²SCAN by under 1% on average. No larger cell was tried, and no second code has repeated a film.", "lab_check": "Against seven measured couplings of Zn, Ga and O in crystalline oxides and hydroxides, r²SCAN's median miss was 20%, which misses our bar of 15%, LAK's 20% and HSE06's 18%. r²SCAN's were 20 to 26% too small at three Ga, 43% at the one Zn, and up to 17% too large at three O. With semicore potentials, which we tried afterwards, its median miss was 18%. We found none at In or H, or in a film.", "series": "Quadrupole couplings: single H atoms in oxygen vacancies in amorphous Ga₂O₃", "cell": {"name": "cell 7, site 131", "atoms_with_no_defect": "Ga72 O108", "side_Å": 12.8, "film's_density_g/cm³": 5.26}, "charge": "+1", "hydrogen_is": "H on metal", "metals_about_the_vacant_site_in_the_perfect_film": "Ga3", "atoms_within_4_Å_of_the_defect_or_described_below,_by_their_numbers_in_this_cell,_xyz_in_Å": "the vacant site: 0.49 -0.74 -0.32; H 179: 0.00 0.00 0.00; Ga 19: -1.03 -1.08 0.18; O 159: 0.54 -2.88 -0.66; O 132: 0.20 2.02 1.05; O 158: -1.78 -1.10 -1.59; Ga 39: 1.88 1.79 0.42; O 80: 0.56 -0.39 2.55; O 77: 1.88 1.31 -1.40; O 149: -0.93 2.03 -1.56; Ga 4: 1.81 -2.59 -1.94; O 128: -0.91 -2.40 1.54; Ga 34: -2.02 0.68 -2.07; O 89: 1.67 -1.22 -3.12; O 106: 2.30 -2.38 1.57; O 122: -2.88 -0.78 0.86; Ga 25: 0.62 -3.44 1.21; O 112: 3.07 0.54 1.16; Ga 37: 2.34 -0.68 2.37; Ga 24: 0.05 1.33 3.20; O 133: 3.48 -2.33 -1.14; Ga 11: 0.69 2.29 -2.59; Ga 23: -1.10 -1.37 3.11; O 163: -1.69 0.37 3.38; Ga 0: -0.55 3.66 1.11; Ga 43: -0.43 -4.34 -1.44; Ga 9: 0.24 -0.80 -4.24", "nuclei": [{"nucleus": "²H of atom 179", "is": "an H on metal", "neighbours_(and_how_many_O_each_metal_has)": "Ga at 1.51 Å (3 O); nearest O at 2.29 and 2.63 Å", "C_Q_MHz": {"r²SCAN": 0.092, "LAK": 0.096, "HSE06": 0.092}, "η": {"r²SCAN": 0.07, "LAK": 0.07, "HSE06": 0.07}}, {"nucleus": "¹⁷O of atom 159", "is": "the most changed O within 4 Å", "neighbours_(and_how_many_O_each_metal_has)": "Ga at 1.83 Å (5 O), Ga at 1.92 Å (5 O), Ga at 1.96 Å (5 O)", "from_the_defect_Å": 2.17, "in_the_perfect_film": "Ga at 1.83 Å (4 O), Ga at 1.85 Å (5 O), Ga at 1.89 Å (5 O)", "moved_from_there_Å": 0.64, "in_the_perfect_film_in_r²SCAN": {"C_Q_MHz": 4.89, "η": 0.46}, "C_Q_MHz": {"r²SCAN": 2.5, "LAK": 2.31, "HSE06": 2.66}, "η": {"r²SCAN": 0.89, "LAK": 0.89, "HSE06": 0.89}}, {"nucleus": "⁷¹Ga of atom 19", "is": "the nearest metal to an H on metal", "neighbours": "O at 1.90, 1.93 and 1.99 Å; H at 1.51 Å; nearest metal Ga at 2.94 Å", "from_the_defect_Å": 1.51, "in_the_perfect_film": "O at 1.90, 1.92, 1.93, 1.95 and 2.00 Å; nearest metal Ga at 2.94 Å", "moved_from_there_Å": 0.56, "in_the_perfect_film_in_r²SCAN": {"C_Q_MHz": 17.9, "η": 0.45}, "C_Q_MHz": {"r²SCAN": 41.3, "LAK": 41.4, "HSE06": 41.9}, "η": {"r²SCAN": 0.92, "LAK": 0.93, "HSE06": 0.94}}], "other_atoms_within_4_Å": {"columns": "the atom (and its neighbours), its distance from the defect in Å, C_Q in MHz in the perfect film in r²SCAN, the same here in r²SCAN, LAK and HSE06, and η here in r²SCAN", "rows": ["O 132 (Ga3) 2.29 5.85 6.33 6.10 6.40 0.53", "O 158 (Ga3) 2.63 4.79 5.33 5.06 5.47 0.57", "Ga 39 (4 O) 2.63 -14.3 17.1 17.1 17.6 0.83", "O 80 (Ga3) 2.64 4.54 4.96 4.72 5.05 0.55", "O 77 (Ga3) 2.69 5.86 5.67 5.34 5.79 0.28", "O 149 (Ga3) 2.73 4.82 5.05 4.81 5.14 0.54", "Ga 4 (5 O, was 4 O) 2.79 30.4 22.2 22.3 22.9 0.59", "O 128 (Ga3) 2.86 5.09 4.73 4.51 4.86 0.18", "Ga 34 (4 O) 2.97 19.2 16.2 16.6 16.9 0.94", "O 89 (Ga3) 3.08 6.25 5.33 5.04 5.44 0.54", "O 106 (Ga3) 3.08 5.98 6.51 6.13 6.68 0.17", "O 122 (Ga3) 3.11 5.57 6.08 5.80 6.20 0.07", "Ga 25 (5 O) 3.11 -15.0 -16.7 -16.8 -17.3 0.69", "O 112 (Ga3) 3.24 6.02 7.02 6.62 7.19 0.14", "Ga 37 (4 O) 3.27 9.6 13.1 13.1 13.4 0.56", "Ga 24 (6 O) 3.47 18.4 22.9 23.3 23.4 0.46", "O 133 (Ga3) 3.49 5.93 4.60 4.39 4.69 0.26", "Ga 11 (6 O) 3.53 -22.6 -22.2 -22.5 -22.9 0.45", "Ga 23 (5 O) 3.57 12.8 10.8 10.9 11.1 0.69", "O 163 (Ga3) 3.79 3.86 3.81 3.53 3.97 0.64", "Ga 0 (5 O, was 4 O) 3.87 20.1 21.6 21.9 22.3 0.75", "Ga 43 (5 O) 3.88 -16.1 -7.4 -7.3 -7.7 0.44", "Ga 9 (4 O) 3.93 14.8 15.4 15.4 16.0 0.75"]}, "run_times": ["r²SCAN ground state, with core levels and field gradients, in VASP, 2 runs (180 atoms): 652 to 1,113 s each on 16 vCPUs (AMD EPYC, Intel Xeon).", "LAK ground state, with core levels and field gradients, in VASP (180 atoms): 646 s on 16 vCPUs (AMD EPYC).", "HSE06 ground state, with core levels and field gradients, in VASP (180 atoms): 3,521 s on 16 vCPUs (Intel Xeon)."]}